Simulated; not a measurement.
{"formula": "Rb2AgVBr6", "space_group": "C2/m", "property": "orbital make-up of the electronic states", "method": {"name": "r²SCAN+U+rVV10 (U = 1 eV on V), with Löwdin's projections of the states", "program": "our DFT code", "known_error": "In our tests on eleven compounds of Cr to Ni, VASP's U, which acts on other orbitals than our DFT code's, gave the d states 1 to 9 points more of the valence edge, in one made the lowest empty state another band's, and moved the d states' centre up by up to 0.4 eV and the anion's p down by up to 0.6 in the five where those were compared, while another choice of orbitals often changes a share by 10 to 60% of itself."}, "notes": ["Our DFT code projects the states on free atoms' orbitals, made orthogonal by Löwdin's method, and our own script averages over energy, so counts and shares are approximate.", "A shell's centre is the mean energy of the middle 80% of its filled states, over all its element's atoms, and its marks are the means around their 10% and 90% points. Its count includes its share of the bonds, so a formally empty shell has one too.", "Energies are from the valence-band top, and states are counted down to −12 eV, or −17 for Rb 4p, V 3d and Br 4p. A shell may have gaps between its marks, so its centre is a mean and needn't be a level. Weight in a distant band can pull a mark far out, and the centre too.", "The U lowers the filled states of the shell that it acts on and raises the empty ones, so these figures depend on its size.", "The shares of the highest filled and the lowest empty state are means over any states that are degenerate with them. Those within 0.3 eV can differ, since a flatter band nearby can outweigh that state.", "The rest of the states lies in shells that aren't named, such as most elements' outer s, or in no orbital, as between the atoms. Most metals' empty p shells aren't projected on, so their neighbours' counts and shares take in part of that weight.", "These states are calculated without spin–orbit coupling, which would split Br 4p and Rb 4p.", "The remaining notes are on the crystal's structure and ground state.", "In our tests on five chlorides and bromides, the gap in r²SCAN with a U was up to 1.5 eV too narrow.", "r²SCAN+U+rVV10 can choose the wrong magnetic order, or give one to a crystal that really has none.", "With a U, an order of the d orbitals can distort a crystal far more than it really does."], "caution": "The crystal's structure or ground state is in some doubt; see the notes after the results.", "values": {"filled_shells": {"Rb 4p": {"electrons_per_atom": 6.0, "centre_eV": -10.13, "lower_mark_eV": -10.2, "upper_mark_eV": -10.1}, "Ag 4d": {"electrons_per_atom": 9.9, "centre_eV": -2.21, "lower_mark_eV": -3.5, "upper_mark_eV": -0.5}, "V 3d": {"electrons_per_atom": 3.4, "centre_eV": -2.06, "lower_mark_eV": -4.1, "upper_mark_eV": -0.6}, "Br 4p": {"electrons_per_atom": 5.5, "centre_eV": -2.33, "lower_mark_eV": -3.8, "upper_mark_eV": -0.8}}, "shares_within_0.3_eV_of_the_valence_band_top_percent": {"Br 4p": 61, "Ag 4d": 34, "V 3d": 3, "the rest": 1}, "shares_within_0.3_eV_of_the_conduction_band_bottom_percent": {"V 3d": 84, "Br 4p": 14, "Ag 4d": 1, "the rest": 2}, "shares_of_the_highest_filled_state_percent": {"Br 4p": 64, "Ag 4d": 32, "V 3d": 2, "the rest": 1}, "shares_of_the_lowest_empty_state_percent": {"V 3d": 86, "Br 4p": 12, "Ag 4d": 1, "the rest": 1}}, "structure": {"cell": {"a": 12.519, "b": 7.359, "c": 6.788, "beta": 99.75}, "sites": [["Rb", "4i", 0.3316, 0, 0.2529], ["Ag", "2a", 0, 0, 0], ["V", "2c", 0, 0, 0.5], ["Br", "4i", 0.1681, 0, 0.783], ["Br", "8j", 0.0869, 0.246, 0.3133]], "relaxed_in": "r²SCAN+U+rVV10 (U = 1 eV on V)", "starting_structure": "a calculated one, made by putting other elements into a structure from the Materials Project or the Crystallography Open Database and relaxing it with the learned potential PET-OMat"}, "ground_state": {"method": "r²SCAN+U+rVV10", "program": "our DFT code", "energy_above_hull_meV_per_atom": 12, "magnetic_order": "antiferromagnetic", "kind_of_order_is_decided_in_this_method": false}, "notes_on_the_results": {"notes": ["The highest energy at which Rb 4p holds most of the states is −10.07 eV, and the next band begins 5.30 eV above that.", "The remaining notes are on the crystal's structure and ground state.", "The crystal's relaxation began in space group P-3m1 with 10 atoms in the primitive cell, and didn't keep that symmetry.", "The magnetic order is undecided, since the lowest states are too close to rank with confidence.", "The electrons with a U may settle in several states, and this is the lowest that a search found in this cell."]}, "run_times": {"this_property": ["Our DFT code, r²SCAN+U+rVV10 single point with density of states (20 atoms, 75 k-points, 405-point k-mesh for the density of states, spin-polarised): 83 s on 16 vCPUs (Intel Xeon)."]}}